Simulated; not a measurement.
{"formula": "LiBS2O8", "space_group": "Pc", "property": "refractive index and optical absorption", "method": {"name": "r²SCAN by independent particles, moved to HSE06's gap, without excitons, local fields, phonons or spin–orbit coupling", "program": "dft", "known_error": "In our tests on 54 crystals with direct gaps over 1.2 eV, it missed the refractive index measured below the gap by 3% on average, while Abbe numbers were about a quarter too high, and absorption near the edge was often only half the measured."}, "notes": ["The onsets share the error of HSE06's gap. In our tests on 19 crystals other than halides to which it gave over 6 eV, HSE06 missed the measured gap, mostly an edge of absorption, by 0.65 eV on average, and was usually too narrow.", "The remaining notes are on the crystal's structure and ground state.", "The gap in r²SCAN is typically 20 to 30% too narrow, by our tests."], "structure": {"cell": {"a": 7.663, "b": 9.401, "c": 8.484, "beta": 92.72}, "sites": [["Li", "2a", 0, 0.1244, 0], ["Li", "2a", 0.4849, 0.3319, 0.8343], ["B", "2a", 0.4963, 0.1469, 0.3625], ["B", "2a", 0.9812, 0.3981, 0.4844], ["S", "2a", 0.3356, 0.3768, 0.4791], ["S", "2a", 0.4091, 0.0576, 0.0633], ["S", "2a", 0.8484, 0.1612, 0.345], ["S", "2a", 0.8825, 0.3887, 0.787], ["O", "2a", 0.1537, 0.4283, 0.4249], ["O", "2a", 0.2267, 0.0334, 0.0269], ["O", "2a", 0.337, 0.3234, 0.6378], ["O", "2a", 0.3569, 0.2535, 0.3618], ["O", "2a", 0.447, 0.0417, 0.241], ["O", "2a", 0.4553, 0.4888, 0.4472], ["O", "2a", 0.4813, 0.1877, 0.0062], ["O", "2a", 0.5162, 0.0706, 0.5121], ["O", "2a", 0.6611, 0.2197, 0.3347], ["O", "2a", 0.7122, 0.3375, 0.738], ["O", "2a", 0.8501, 0.0149, 0.3923], ["O", "2a", 0.8539, 0.4764, 0.3837], ["O", "2a", 0.9271, 0.1965, 0.2002], ["O", "2a", 0.9371, 0.2459, 0.4815], ["O", "2a", 0.9779, 0.4489, 0.647], ["O", "2a", 0.9967, 0.2917, 0.8718]], "relaxed_in": "r²SCAN", "starting_structure": "a calculated one from the Materials Project"}, "values": {"refractive_index_at_long_wavelengths": 1.52, "electronic_permittivity": 2.31, "refractive_index_at_589_nm": 1.53, "birefringence_at_long_wavelengths": 0.006, "birefringence_at_589_nm": 0.006, "abbe_number": 88, "onset_of_direct_absorption_at_1_per_μm_eV": 9.27, "onset_above_band_gap_eV": 0.75, "onset_of_direct_absorption_at_10_per_μm_eV": 10.11, "direct_absorption_at_589_nm_per_μm": 0, "efficiency_of_an_ideal_solar_cell_0.5_μm_thick_by_direct_absorption_percent": 0.0}, "ground_state": {"method": "r²SCAN", "program": "dft", "energy_above_hull_meV_per_atom": 0, "magnetic_order": "none"}, "notes_on_the_results": {"notes": ["Every transition is moved up by 1.22 eV, which makes the least direct gap 8.54 eV, as in HSE06. That is also its band gap, to within 0.02 eV.", "The transition across r²SCAN's least direct gap, at Γ, is weak: its Kane energy 2|p|²/m is 0.06 eV, as a mean over polarisations. That is summed over the 3 transitions within about 0.03 eV of the lowest. The first transition at that point whose mean Kane energy is 1 eV or more lies 1.71 eV higher.", "Direct absorption that is under 1 per μm, but can still matter in a thick piece, begins at the least direct gap of 8.54 eV.", "Some polarisation reaches 1 per μm at 9.10 eV, and at 9.38 eV all of them do, a spread of 0.27 eV. The first polarisation lies at 14° from a and the last along c, 79° apart.", "Up to 16 eV, the mean ε₂, smoothed by 0.1 eV, has peaks of 3.6 at 11.3 eV and 3.7 at 12.0 eV."]}, "run_times": {"this_property": ["HSE06 single point with band energies (48 atoms, 12 k-points, bands at 7 k-points): 56 s on 16 vCPUs (AMD EPYC).", "r²SCAN single point with independent-particle optics (48 atoms, 36 k-points, 285 bands, k·p interpolation between the k-points): 70 s on 16 vCPUs (AMD EPYC).", "r²SCAN single point with independent-particle optics (48 atoms, 36 k-points, 1 k-point for the optics, 101 empty bands): 38 s on 16 vCPUs (AMD EPYC).", "Together these used 44 vCPU-minutes."]}}